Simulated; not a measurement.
{"formula": "CsK2(CO3)2", "space_group": "C2/m", "property": "magnetic ordering temperature, exchange couplings and magnons", "method": {"name": "r²SCAN linear response, with a classical Monte Carlo", "program": "The DFT code and UppASD 6.0.2"}, "notes": ["These values belong to the calculated collinear order, which may well not be the real one, and another order would have others.", "The spins are turned slightly, with all the electrons free to relax, and the energy is mapped on E = −Σ J e·e over pairs of unit vectors, so a positive J favours parallel spins.", "The Curie–Weiss temperature is much rougher than an ordering temperature, and can have the wrong sign where couplings compete.", "A coupling's neighbours are the number of such pairs that an atom of its first site has, on average.", "An element's sites are numbered as they come in the structure.", "The remaining notes are on the crystal's structure and ground state.", "r²SCAN can give a metal moments that are too large, or that the real one lacks, and can choose the wrong order."], "caution": "Some of these results are doubtful; see the notes after them.", "values": {"curie_temperature_K": 23, "mean_field_temperature_K": 146, "curie_weiss_temperature_K": 146, "model_keeps_the_order": true, "magnon_bandwidth_meV": 672, "spin_wave_stiffness_meV_Å2": 108, "exchange_stiffness_pJ_per_m": 0.21, "mean_spins_with_what_they_induce_μB": {"O2": 0.17, "O1": 0.15}, "chief_couplings": [{"pair": "O2–O2", "distance_Å": 2.21, "neighbours": 1, "J_meV": 18.6}, {"pair": "O2–O2", "distance_Å": 3.11, "neighbours": 1, "J_meV": 1.4}, {"pair": "O2–O2", "distance_Å": 3.23, "neighbours": 1, "J_meV": -0.04}, {"pair": "O2–O2", "distance_Å": 5.32, "neighbours": 2, "J_meV": 0.7}, {"pair": "O2–O1", "distance_Å": 2.22, "neighbours": 1, "J_meV": 16.2}, {"pair": "O2–O1", "distance_Å": 3.62, "neighbours": 1, "J_meV": 0.08}, {"pair": "O2–O1", "distance_Å": 3.69, "neighbours": 1, "J_meV": 0.06}, {"pair": "O2–O1", "distance_Å": 4.63, "neighbours": 1, "J_meV": 0.26}, {"pair": "O2–O1", "distance_Å": 6.71, "neighbours": 1, "J_meV": 0.12}, {"pair": "O2–O1", "distance_Å": 6.71, "neighbours": 1, "J_meV": 0.0}]}, "structure": {"cell": {"a": 9.91, "b": 5.318, "c": 8.357, "beta": 113.1}, "sites": [["Cs", "2a", 0, 0, 0], ["K", "4i", 0.182, 0, 0.6204], ["C", "4i", 0.4713, 0, 0.2952], ["O", "4i", 0.3316, 0, 0.2204], ["O", "8j", 0.0425, 0.2922, 0.3319]], "relaxed_in": "r²SCAN", "starting_structure": "a calculated one from the Alexandria database"}, "ground_state": {"method": "r²SCAN", "program": "dft", "energy_above_hull_meV_per_atom": 39, "magnetic_order": "ferromagnetic", "kind_of_order_is_decided_in_this_method": false}, "notes_on_the_results": {"notes": ["No d or f shell in it has a moment of over 0.25 μB, so the model takes the atoms with the largest moments for its spins. Such moments needn't act as rigid spins, so its temperatures may be far off.", "An oxide or a halide without a gap is often a false metal, whose couplings can be far from the real crystal's.", "In this calculation it is a metal.", "All of one atom's couplings add up to: O2 +39.2, O1 +34.2 meV. The model fades them out between 12 and 24 Å, and each sum is of the faded ones, though the chief couplings are given whole.", "In the model this order is stable against every small turn, so no spiral, canting or other order lies lower.", "Moments this small change their size as they turn, which the model leaves out, so the temperatures may be wrong by a factor of two or more.", "The magnons are from linear spin-wave theory without anisotropy. Their stiffness is the geometric mean of three principal values that run from 38 to 440 meV Å². The higher magnons would be broadened by the electrons' spin flips. The model holds these small moments at a fixed size, so its magnons may be far off.", "The response is on a k-mesh of 500 points, with a smearing of 0.1 eV.", "A metal's distant couplings converge slowly. In our test on 142 metals of up to 16 atoms, by the force theorem, a k-mesh 1.5 times as fine, with the couplings faded out by 36 Å, changed the mean-field temperature by a median 1%. It changed those stiffnesses and magnon speeds that we would give as values by a median 3%, and one in ten by over 14%, and it reversed the order's stability against small turns in 9 of the metals.", "The remaining notes are on the crystal's structure and ground state.", "The crystal's relaxation began in space group P-1 with 11 atoms in the primitive cell, and ended within 0.03 Å of the higher symmetry of space group C2/m.", "The magnetic order is undecided, since a rougher run with opposed spins, which are slight within the atomic spheres, ended near or below parallel spins and wasn't followed up.", "The ground state's Fermi level lies about 0.1 eV above a gap of about 0.5 eV, with 1 electron between them for every 11 atoms, and about 0.2 eV below a gap of about 4.0 eV, with 1 hole between them for every 11 atoms. The crystal's carriers and moments are those of holes in its anions' p bands. A functional without exact exchange spreads such holes too far, and so can a hybrid on the same symmetric structure. A real crystal would probably trap them, on single anions or in bonds between two, and not be a magnetic metal."]}, "run_times": {"this_property": ["r²SCAN single point (11 atoms, 80 k-points, spin-polarised, light settings): 8 s on 16 vCPUs (Intel Xeon).", "r²SCAN single point with exchange couplings (11 atoms, 500 k-points, spin-polarised): 11 min on 8 vCPUs (Intel Xeon).", "UppASD, classical Heisenberg Monte Carlo temperature scan with the model's ground state and spin waves (6 spins and 5,152 couplings per cell, supercells of some thousands of spins): 3.3 min on 2 vCPUs (AMD EPYC).", "Together these used 95 vCPU-minutes."]}}